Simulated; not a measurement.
{"formula": "Cs2CdBr2F2", "space_group": "I4/mmm", "property": "spin–orbit splittings at the band edges", "method": {"name": "r²SCAN with spin–orbit coupling", "program": "dft", "known_error": "In our tests on 11 semiconductors with no atom heavier than tellurium, r²SCAN's split-off energies were typically 5% under the measured ones (in Carrier and Wei, arXiv:cond-mat/0403409), while its gaps are usually too narrow, and its spin splittings have had only one test against measurement (Sakano et al., arXiv:1205.3005)."}, "notes": ["The bands, and so the gap, were made self-consistent with spin–orbit coupling, with no atom moved.", "The crystal has an inversion, which with time reversal keeps every level twofold, so no band's spins are split.", "Coordinates of k are in the reciprocal axes of the conventional cell.", "The remaining notes are on the crystal's structure and ground state.", "The gap of a halide in r²SCAN+rVV10 is typically 25 to 35% too narrow, by our tests."], "structure": {"cell": {"a": 4.827, "c": 16.473}, "sites": [["Cs", "4e", 0, 0, 0.3817], ["Cd", "2a", 0, 0, 0], ["Br", "4e", 0, 0, 0.1612], ["F", "4c", 0, 0.5, 0]], "relaxed_in": "r²SCAN+rVV10", "starting_structure": "a calculated one, made by putting other elements into a structure from the Materials Project or the Crystallography Open Database and relaxing it with the learned potential PET-OMat"}, "values": {"r²SCAN_gap_without_the_coupling_eV": 3.81, "r²SCAN_gap_with_the_coupling_eV": 3.65, "valence_top_at": "zone-boundary point k = (0, 0, 1)", "conduction_bottom_at": "Γ", "valence_spin_splitting_meV": 0, "valence_spin_splitting_coefficient_α_eV_Å": 0, "conduction_spin_splitting_meV": 0, "conduction_spin_splitting_coefficient_α_eV_Å": 0}, "ground_state": {"method": "r²SCAN+rVV10", "program": "dft", "energy_above_hull_meV_per_atom": 36, "magnetic_order": "none"}, "notes_on_the_results": {"notes": ["Without the coupling, neither edge is a threefold level that lies clear of the other bands, so no split-off energy is given."]}, "run_times": {"this_property": ["r²SCAN single point, 2 runs (7 atoms): 7 s (75 k-points) and 14 s (243 k-points) on 4 vCPUs (Intel Xeon).", "r²SCAN single point with band energies, 2 runs (7 atoms, 75 k-points): 10 s (bands at 18 k-points) and 13 s (bands at 39 k-points) on 4 vCPUs (Intel Xeon).", "r²SCAN+SOC single point with band energies (7 atoms, 75 k-points, with a search for the band edges over many further k-points): 6 s on 16 vCPUs (Intel Xeon).", "Together these used 4.5 vCPU-minutes."]}}